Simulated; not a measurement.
{"title": "SiH₃CH₃(g) → SiH₂CH₃* + H*, at two bonded surface atoms (bare Si and bare Si) on otherwise H-covered Si(110)", "sort": "dissociative adsorption", "process": "epitaxy on Si from the vapour, or its doping, pretreatment or contamination", "equation": "SiH₃CH₃(g) → SiH₂CH₃* + H*", "surface": "H-covered Si(110): unreconstructed. Each dangling bond bears H, except at the reacting site. The site is two bonded surface atoms (Si and Si), which are bare. What it costs to uncover a site isn't counted. In the equation, * marks a group on the surface.", "molecules": ["methylsilane"], "series": [{"series": "dissociative adsorption, as the reaction changes (crystal: Si; face: (110); cover of the other sites: H; at two bonded surface atoms (bare Si and bare Si))", "what_changes": "the reaction", "here": "SiH₃CH₃(g) → SiH₂CH₃* + H*"}, {"series": "dissociative adsorption, as the face changes (reaction: SiH₃CH₃(g) → SiH₂CH₃* + H*; crystal: Si; cover of the other sites: H)", "what_changes": "the face", "here": "(110), at two bonded surface atoms (bare Si and bare Si)"}, {"series": "dissociative adsorption, as the crystal changes (reaction: SiH₃CH₃(g) → SiH₂CH₃* + H*; face: (110); cover of the other sites: H; site: two bonded surface atoms)", "what_changes": "the crystal", "here": "Si, at two bonded surface atoms (bare Si and bare Si)"}, {"series": "dissociative adsorption, as the site changes (reaction: SiH₃CH₃(g) → SiH₂CH₃* + H*; crystal: Si; face: (110); cover of the other sites: H)", "what_changes": "the site", "here": "at two bonded surface atoms (bare Si and bare Si)"}, {"series": "dissociative adsorption, as the site's atoms change (reaction: SiH₃CH₃(g) → SiH₂CH₃* + H*; crystal: Si; face: (110); cover of the other sites: H; site: two bonded surface atoms)", "what_changes": "the site's atoms", "here": "at two bonded surface atoms (bare Si and bare Si)"}], "method": {"slab": "The slab has 5 atomic layers, and was built at the bulk's r²SCAN+rVV10 lattice constants. Its lowest layer is held, as is the underside's ending of H. The top's reconstruction and cover were chosen, and weren't tested against others. For this record DFT relaxed all but the 24 held atoms of the slab's 82 (Si₆₀H₂₂), in a periodic cell of 11.53 by 10.87 Å at 90° (1.25 nm²) that is 27.5 Å high.", "dft": "Plane-wave PAW DFT in our DFT code, with a cutoff of 510 eV (around which the plane waves fade out), a 2×2 mesh of k-points shifted from Γ by 0.5 and 0.5 of a step, Gaussian smearing of 0.02 eV and a dipole correction. Each gas is one molecule in a box, at the same cutoff. Structures were converged on r²SCAN+rVV10's own forces, to 0.03 eV/Å unless a doubt says otherwise, by our optimiser, in which a learned potential only chooses the next point. Each energy is then a single point with a search for lower electronic states, magnetic ones included. The values in HSE06-D3(BJ), rev-vdW-DF2 and RPBE are such single points on r²SCAN+rVV10's structures, and not those methods' own minima or saddles. RPBE has no dispersion term, so can put a state that dispersion binds, as it does a large adsorbed molecule, far too high.", "search": "Paths were searched with the potential PET-MAD (PET-MAD-S 1.6, learned from r²SCAN without spin), with D3(BJ) added. From 2 choices of reacting atoms it relaxed 112 poses with the bonds half made, tried to climb from 21 of them to saddles, and drove the bonds from 10 other starts, and found 8 paths, repeats included. 3 of the lowest paths were then tried in DFT. The record gives one that runs downhill from the gas if there is one, and otherwise the lowest, preferring those without side reactions. Each saddle has a negative curvature in DFT, and was followed down on both sides. A lower path, or another reaction altogether, may exist. Any barrier between the gas and the path's start wasn't searched for in DFT.", "clusters": "A value “on a cluster” is the slab's in HSE06-D3(BJ), plus the named method's less HSE06-D3(BJ)'s on CH18Si7, which is cut from each structure around the reacting atoms, with H on its 10 cut bonds. A gas is its own cluster. Those runs are our DFT code's, all-electron and scalar-relativistic, with the functionals in x2c-TZVPPall with added diffuse functions, and with no counterpoise correction. CCSD(T) is on restricted Hartree–Fock orbitals, with a frozen core and frozen natural orbitals, in x2c-TZVPPall, and MP2 adds the step to x2c-QZVPPall with diffuse functions, without extrapolating. Whatever the cluster leaves out, such as most of a molecule's binding by dispersion, stays the hybrid's. As a test of the cut, the change from r²SCAN+rVV10 to HSE06-D3(BJ) in the barrier differs by 0.01 eV between cluster and slab, or 3% of that value.", "zero_point_terms": "They are harmonic, from the vibrations of 16 atoms at and around the reacting bonds, with all the others held. Each is for r²SCAN+rVV10's own states, and needn't suit a method whose value is between others.", "warnings": "The optimiser's points go through the program's interface for dynamics, which can warn of a trajectory's energy whenever the search jumps to an unrelated structure. A real change of electronic state at a given structure shows against its single point, and is then listed as a doubt."}, "known_errors": ["This sort of step missed our check against measurements. Against 3 measured activation energies of hydrides' and HCl's sticking on Si(001) and Ge(001), with zero-point terms added and the lowest of our mechanisms for each, r²SCAN+rVV10 was off by 0.33 eV on average (98% of their mean size), and too low in each. On the same structures the error was 0.26 eV (77%) in HSE06-D3(BJ), 0.21 eV (62%) in rev-vdW-DF2, 0.19 eV (57%) in RPBE. An apparent activation energy of sticking is only a rough measure of the saddle's energy from the gas.", "In 94 random steps of this kind, a second search with two to four times the tries found a path more than 0.1 eV lower, or one with no barrier, in 6, where barriers averaged 1.0 eV. Six slower ones hadn't ended, and neither search can find a mechanism that wasn't among its routes.", "On our structures, mostly of non-metals, VASP's single points repeated 133 of r²SCAN+rVV10's barriers to 0.008 eV on average (1% of their mean size), and 159 reaction energies to 0.012 eV (1%). A finer k-mesh moved such values by under 0.01 eV on average (under 1%), and by 0.17 eV at most.", "Energies are electronic ones, extrapolated to no smearing, with no zero-point, thermal or entropy terms and no spin–orbit coupling. They hold for this slab and coverage, and the slab's size wasn't varied for this case."], "reacting_bonds": {"site_and_mechanism": "SiH₂CH₃ goes to a surface Si atom and H to the other", "bonds_to_form": ["Si83–Si2", "H88–Si5"], "bonds_to_break": ["Si83–H88"]}, "outcome": "One saddle was found on the path.", "values": [{"quantity": "barrier", "definition": "The energy of the saddle less that of the path's start.", "eV": {"r²SCAN+rVV10": 0.36, "CCSD(T) on a cluster": 0.47, "HSE06-D3(BJ)": 0.37, "rev-vdW-DF2": 0.42, "RPBE": 0.37, "ωB97M-V on a cluster": 0.48}, "agreement": "The slab's 3 methods with dispersion span 0.06 eV, or 17% of r²SCAN+rVV10's value.", "zero_point_term_to_add_eV": {"r²SCAN+rVV10": -0.02}}, {"quantity": "saddle's energy from the gas", "definition": "The energy of the saddle less that of the reactants apart. It's negative where the saddle lies below the gas's level.", "eV": {"r²SCAN+rVV10": -0.15, "CCSD(T) on a cluster": 0.01, "HSE06-D3(BJ)": -0.24, "rev-vdW-DF2": -0.04, "RPBE": 0.47, "ωB97M-V on a cluster": -0.07}, "agreement": "The slab's 3 methods with dispersion agree on the sign, and span 0.20 eV, or 133% of r²SCAN+rVV10's value. RPBE, without dispersion, has the opposite sign to r²SCAN+rVV10.", "zero_point_term_to_add_eV": {"r²SCAN+rVV10": 0.02}}, {"quantity": "reverse barrier", "definition": "The energy of the saddle less that of the path's end.", "eV": {"r²SCAN+rVV10": 2.25, "CCSD(T) on a cluster": 2.42, "HSE06-D3(BJ)": 2.26, "rev-vdW-DF2": 2.13, "RPBE": 2.1, "ωB97M-V on a cluster": 2.34}, "agreement": "The slab's 3 methods with dispersion span 0.13 eV, or 6% of r²SCAN+rVV10's value.", "zero_point_term_to_add_eV": {"r²SCAN+rVV10": -0.04}}, {"quantity": "largest rise", "definition": "Each method's own largest rise from one state to a later one, between the reactants and the products, among the states that it calculated. In r²SCAN+rVV10 it's from the path's start to the saddle.", "eV": {"r²SCAN+rVV10": 0.36, "CCSD(T) on a cluster": 0.47, "HSE06-D3(BJ)": 0.37, "rev-vdW-DF2": 0.42, "RPBE": 0.47, "ωB97M-V on a cluster": 0.48}, "agreement": "The slab's 3 methods with dispersion span 0.06 eV, or 17% of r²SCAN+rVV10's value.", "zero_point_term_to_add_eV": {"r²SCAN+rVV10": -0.02}}, {"quantity": "adsorption energy", "definition": "The energy of the path's start less that of the reactants apart. It's negative where the gas binds, before it reacts. Only places near the reacting sites were searched.", "eV": {"r²SCAN+rVV10": -0.51, "CCSD(T) on a cluster": -0.47, "HSE06-D3(BJ)": -0.61, "rev-vdW-DF2": -0.46, "RPBE": 0.1, "ωB97M-V on a cluster": -0.55}, "agreement": "The slab's 3 methods with dispersion agree on the sign, and span 0.15 eV, or 29% of r²SCAN+rVV10's value. RPBE, without dispersion, has the opposite sign to r²SCAN+rVV10.", "zero_point_term_to_add_eV": {"r²SCAN+rVV10": 0.04}}, {"quantity": "reaction energy", "definition": "The energy of the path's end less that of the reactants apart. It's negative where the step releases energy. The product is the minimum in which this path ends, and may not be the lowest.", "eV": {"r²SCAN+rVV10": -2.4, "CCSD(T) on a cluster": -2.41, "HSE06-D3(BJ)": -2.5, "rev-vdW-DF2": -2.18, "RPBE": -1.63, "ωB97M-V on a cluster": -2.41}, "agreement": "The slab's 3 methods with dispersion agree on the sign, and span 0.32 eV, or 13% of r²SCAN+rVV10's value. RPBE, without dispersion, has the same sign as r²SCAN+rVV10.", "zero_point_term_to_add_eV": {"r²SCAN+rVV10": 0.06}}], "rate_constants": {"about": "log₁₀ of rates in s⁻¹ over one saddle at one site, by harmonic transition-state theory. Each takes its method's energies, and r²SCAN+rVV10's quantum vibrations of the atoms that the zero-point terms cover, with those under 50 cm⁻¹ raised to that. The spread is that of the methods with dispersion. It isn't the whole error, since tunnelling, other paths, anharmonic motion and the other atoms' entropy are left out. None is given where a barrier is too low for the theory, or from a molecule that the method binds by under 3kT. They haven't been checked against measurements, and aren't rates of growth or etching.", "tables": [{"of": "From the gas over the saddle. It's for a free site and an ideal gas at 1 Torr, and holds while adsorbed molecules mostly desorb again. None is given where they would mostly fill the site.", "rates": [{"celsius": 400, "log10_per_second": {"r²SCAN+rVV10": 2.0, "CCSD(T) on a cluster": 0.8, "HSE06-D3(BJ)": 2.6, "rev-vdW-DF2": 1.2, "RPBE": -2.7, "ωB97M-V on a cluster": 1.4}, "spread_in_decades": 1.8}, {"celsius": 600, "log10_per_second": {"r²SCAN+rVV10": 1.9, "CCSD(T) on a cluster": 1.0, "HSE06-D3(BJ)": 2.4, "rev-vdW-DF2": 1.3, "RPBE": -1.7, "ωB97M-V on a cluster": 1.4}, "spread_in_decades": 1.4}, {"celsius": 800, "log10_per_second": {"r²SCAN+rVV10": 1.9, "CCSD(T) on a cluster": 1.1, "HSE06-D3(BJ)": 2.3, "rev-vdW-DF2": 1.4, "RPBE": -1.0, "ωB97M-V on a cluster": 1.5}, "spread_in_decades": 1.2}, {"celsius": 1000, "log10_per_second": {"r²SCAN+rVV10": 1.9, "CCSD(T) on a cluster": 1.3, "HSE06-D3(BJ)": 2.3, "rev-vdW-DF2": 1.5, "RPBE": -0.6, "ωB97M-V on a cluster": 1.6}, "spread_in_decades": 1.0}]}, {"of": "From the path's start over the saddle. The molecule can desorb instead, so this doesn't rank gases by how readily they react.", "rates": [{"celsius": 400, "log10_per_second": {"r²SCAN+rVV10": 9.6, "CCSD(T) on a cluster": 8.7, "HSE06-D3(BJ)": 9.5, "rev-vdW-DF2": 9.2, "RPBE": null, "ωB97M-V on a cluster": 8.7}, "spread_in_decades": 0.9}, {"celsius": 600, "log10_per_second": {"r²SCAN+rVV10": 10.2, "CCSD(T) on a cluster": 9.5, "HSE06-D3(BJ)": 10.1, "rev-vdW-DF2": 9.9, "RPBE": null, "ωB97M-V on a cluster": 9.5}, "spread_in_decades": 0.7}, {"celsius": 800, "log10_per_second": {"r²SCAN+rVV10": 10.5, "CCSD(T) on a cluster": 10.0, "HSE06-D3(BJ)": 10.5, "rev-vdW-DF2": 10.3, "RPBE": null, "ωB97M-V on a cluster": 10.0}, "spread_in_decades": 0.5}, {"celsius": 1000, "log10_per_second": {"r²SCAN+rVV10": 10.8, "CCSD(T) on a cluster": 10.4, "HSE06-D3(BJ)": 10.8, "rev-vdW-DF2": 10.6, "RPBE": null, "ωB97M-V on a cluster": 10.3}, "spread_in_decades": 0.5}]}, {"of": "Backwards from the path's end over the saddle.", "rates": [{"celsius": 400, "log10_per_second": {"r²SCAN+rVV10": -3.9, "CCSD(T) on a cluster": -5.1, "HSE06-D3(BJ)": -3.9, "rev-vdW-DF2": -3.0, "RPBE": -2.7, "ωB97M-V on a cluster": -4.5}, "spread_in_decades": 2.1}, {"celsius": 600, "log10_per_second": {"r²SCAN+rVV10": -0.1, "CCSD(T) on a cluster": -1.0, "HSE06-D3(BJ)": -0.1, "rev-vdW-DF2": 0.6, "RPBE": 0.8, "ωB97M-V on a cluster": -0.5}, "spread_in_decades": 1.6}, {"celsius": 800, "log10_per_second": {"r²SCAN+rVV10": 2.4, "CCSD(T) on a cluster": 1.6, "HSE06-D3(BJ)": 2.3, "rev-vdW-DF2": 2.9, "RPBE": 3.1, "ωB97M-V on a cluster": 2.0}, "spread_in_decades": 1.3}, {"celsius": 1000, "log10_per_second": {"r²SCAN+rVV10": 4.0, "CCSD(T) on a cluster": 3.3, "HSE06-D3(BJ)": 4.0, "rev-vdW-DF2": 4.5, "RPBE": 4.6, "ωB97M-V on a cluster": 3.7}, "spread_in_decades": 1.2}]}]}, "states": {"about": "All of these are r²SCAN+rVV10's, unless a key names another method. An atom's number is its place in the cell, and a bonded neighbour is any atom within about 1.3 times the sum of the covalent radii, which at a saddle can be a mere contact. Energies count from the surface before the step, with any arriving gas far away. An imaginary wavenumber is from DFT's curvature along a direction that the optimiser's model gave, so its size is a lower limit. Stiff vibrations are the harmonic ones above 1300 cm⁻¹, of the atoms around the reacting bonds alone. Bader's charges are left out where their basins were doubtful, and on a slab with covalent bonds between like atoms, where their signs can mislead. Löwdin's are on another scale, and are too positive by the electrons that their orbitals miss, as their mean shows. A slab's gap and edges are those of the whole thin slab at its k-points, surface states and underside included, so they aren't the material's own. Those points omit Γ, so they can overstate even the slab's gap, and serve only to compare states. Where a molecule has no bound empty level, its LUMO is a state of its box. The dipole is the whole cell's, and is positive where its positive end is on top.", "in_order": [{"state": "the surface before the step", "is": "a minimum", "stiff_vibrations_per_cm": [2136, 2160], "bonded_neighbours_Å": {"Si2": "Si5 2.28, Si4 2.37, Si14 2.41", "Si5": "Si2 2.28, Si17 2.32, Si3 2.34"}, "loewdin_charges_e": {"Si2": -0.14, "Si5": 0.22, "mean of all atoms": 0.04}, "gap_eV": {"r²SCAN+rVV10": 1.0, "HSE06-D3(BJ)": 1.41}, "band_edges_from_the_vacuum_eV": {"r²SCAN+rVV10": {"highest_filled": -5.14, "lowest_empty": -4.15}, "HSE06-D3(BJ)": {"highest_filled": -5.35, "lowest_empty": -3.94}}, "dipole_e_Å": -0.07}, {"state": "the arriving gas", "is": "a molecule of SiCH₆", "lengths_Å": {"Si83–H88": 1.48}, "stiff_vibrations_per_cm": [1457, 1458, 2216, 2217, 2221, 3039, 3117, 3118], "bonded_neighbours_Å": {"Si83": "H90 1.48, H89 1.48, H88 1.48, C84 1.87", "H88": "Si83 1.48"}, "loewdin_charges_e": {"Si83": 0.74, "H88": -0.1, "mean of all atoms": 0.04}, "homo_lumo_gap_eV": {"r²SCAN+rVV10": 8.06, "HSE06-D3(BJ)": 8.33}}, {"state": "the path's start", "is": "a minimum", "energy_eV": -0.51, "lengths_Å": {"Si83–Si2": 3.63, "H88–Si5": 1.8, "Si83–H88": 1.56}, "bonded_neighbours_Å": {"Si2": "Si5 2.32, Si4 2.38, Si14 2.39", "Si5": "H88 1.80, Si2 2.32, Si17 2.34, Si3 2.35", "Si83": "H90 1.48, H89 1.48, H88 1.56, C84 1.86", "H88": "Si83 1.56, Si5 1.80"}, "loewdin_charges_e": {"Si2": -0.22, "Si5": 0.24, "Si83": 0.83, "H88": -0.09, "mean of all atoms": 0.04}, "gap_eV": {"r²SCAN+rVV10": 1.51, "HSE06-D3(BJ)": 1.94}, "dipole_e_Å": 0.4}, {"state": "the saddle", "is": "a saddle", "energy_eV": -0.15, "lengths_Å": {"Si83–Si2": 2.88, "H88–Si5": 1.59, "Si83–H88": 1.75}, "angles_deg": {"H88–Si83–Si2": 76, "Si83–H88–Si5": 108}, "imaginary_wavenumber_per_cm": 175, "bonded_neighbours_Å": {"Si2": "Si5 2.32, Si4 2.36, Si14 2.36, Si83 2.88", "Si5": "H88 1.59, Si2 2.32, Si17 2.35, Si3 2.36, Si83 2.70", "Si83": "H90 1.48, H89 1.48, H88 1.75, C84 1.87, Si5 2.70, Si2 2.88", "H88": "Si5 1.59, Si83 1.75"}, "loewdin_charges_e": {"Si2": -0.21, "Si5": 0.19, "Si83": 0.83, "H88": -0.05, "mean of all atoms": 0.04}, "gap_eV": {"r²SCAN+rVV10": 1.62, "HSE06-D3(BJ)": 2.04}, "dipole_e_Å": 0.26}, {"state": "the path's end", "is": "a minimum", "energy_eV": -2.4, "lengths_Å": {"Si83–Si2": 2.36, "H88–Si5": 1.5, "Si83–H88": 3.91}, "bonded_neighbours_Å": {"Si2": "Si4 2.35, Si5 2.35, Si14 2.36, Si83 2.36", "Si5": "H88 1.50, Si17 2.34, Si3 2.35, Si2 2.35", "Si83": "H89 1.48, H90 1.49, C84 1.87, Si2 2.36", "H88": "Si5 1.50"}, "loewdin_charges_e": {"Si2": -0.03, "Si5": 0.14, "Si83": 0.6, "H88": -0.06, "mean of all atoms": 0.04}, "gap_eV": {"r²SCAN+rVV10": 2.05, "HSE06-D3(BJ)": 2.48}, "dipole_e_Å": 0.11}]}, "structures": {"about": "Positions in Å of the reacting groups and the atoms that hold them, with the vacuum along +z. The slab is periodic in its plane, so two bonded atoms may be printed a cell apart. The minima and saddles are r²SCAN+rVV10's.", "the path's start": "Si2 3.79 1.14 15.20; Si3 7.67 1.35 14.83; Si4 1.99 2.66 14.86; Si5 5.61 2.45 14.60; Si14 3.86 0.06 13.06; Si17 5.75 4.11 12.94; Si83 5.47 3.44 17.44; C84 6.21 4.87 18.35; H85 5.96 4.79 19.41; H86 7.30 4.88 18.26; H87 5.82 5.82 17.98; H88 5.80 3.65 15.93; H89 6.08 2.14 17.80; H90 3.99 3.40 17.49", "the saddle": "Si2 3.79 1.18 15.09; Si3 7.68 1.36 14.83; Si4 1.98 2.68 14.86; Si5 5.63 2.52 14.64; Si14 3.84 0.01 13.04; Si17 5.77 4.14 12.93; Si83 5.27 2.29 17.30; C84 6.57 3.30 18.20; H85 6.53 3.05 19.26; H86 7.57 3.05 17.83; H87 6.41 4.37 18.08; H88 5.61 3.38 15.98; H89 5.59 0.88 17.61; H90 3.91 2.75 17.67", "the path's end": "Si2 3.84 1.36 14.93; Si3 7.68 1.38 14.88; Si4 1.92 2.72 14.86; Si5 5.75 2.72 14.86; Si14 3.84 -0.01 13.01; Si17 5.76 4.08 12.96; Si83 3.68 0.47 17.11; C84 4.56 1.63 18.29; H85 4.41 1.30 19.32; H86 5.63 1.65 18.09; H87 4.18 2.64 18.20; H88 5.77 3.60 16.07; H89 4.22 -0.91 17.24; H90 2.23 0.41 17.45"}, "run_times": ["relaxations with the learned potential PET-MAD and D3(BJ) (82 atoms): 29 s on 8 vCPUs (AMD EPYC).", "search for the step's paths with the learned potential PET-MAD and D3(BJ) (90 atoms): 1,188 s on 16 vCPUs (AMD EPYC).", "r²SCAN+rVV10 relaxation in our DFT code, with the learned potential PET-MAD choosing the steps, 4 runs (82 to 90 atoms): 37 to 66 s each on 16 vCPUs (AMD EPYC).", "r²SCAN+rVV10 single point in our DFT code, with a search for lower electronic states, 7 runs (82 to 90 atoms): 51 to 81 s each on 16 vCPUs (AMD EPYC).", "r²SCAN+rVV10 relaxation of a molecule in our DFT code, with the learned potential PET-MAD choosing the steps (8 atoms): 19 s on 8 vCPUs (AMD EPYC).", "r²SCAN+rVV10 single point of a molecule in our DFT code, with a search for lower electronic states (8 atoms): 18 s on 8 vCPUs (AMD EPYC).", "r²SCAN+rVV10 search for saddles and their ends in our DFT code, with the learned potential PET-MAD choosing the steps (90 atoms): 484 s on 16 vCPUs (AMD EPYC).", "rev-vdW-DF2 single point of a molecule in our DFT code, with a search for lower electronic states (8 atoms): 14 s on 8 vCPUs (AMD EPYC).", "RPBE single point of a molecule in our DFT code, with a search for lower electronic states (8 atoms): 9 s on 8 vCPUs (AMD EPYC).", "HSE06-D3(BJ) single point of a molecule in our DFT code, with a search for lower electronic states (8 atoms): 14 s on 8 vCPUs (AMD EPYC).", "rev-vdW-DF2 single point in our DFT code, with a search for lower electronic states (82 atoms): 45 s on 16 vCPUs (AMD EPYC).", "RPBE single point in our DFT code, with a search for lower electronic states (82 atoms): 38 s on 16 vCPUs (AMD EPYC).", "HSE06-D3(BJ) single point in our DFT code, with a search for lower electronic states (82 atoms): 13 s on one H200.", "rev-vdW-DF2 single points on 3 structures in our DFT code, with a search for lower electronic states (90 atoms): 99 s on 16 vCPUs (AMD EPYC).", "RPBE single points on 3 structures in our DFT code, with a search for lower electronic states (90 atoms): 82 s on 16 vCPUs (AMD EPYC).", "HSE06-D3(BJ) single points on 3 structures in our DFT code, with a search for lower electronic states (90 atoms): 57 s on one H200.", "r²SCAN+rVV10 force constants by finite differences in our DFT code, 4 runs (82 to 90 atoms): 237 to 579 s each on 16 vCPUs (AMD EPYC).", "r²SCAN+rVV10 force constants by finite differences in our DFT code (8 atoms): 98 s on 8 vCPUs (AMD EPYC).", "single points of a molecule or a capped cluster in HSE06-D3(BJ), ωB97M-V, r²SCAN+rVV10, in a triple-zeta basis, in our DFT code, 5 runs (8 to 26 atoms): 5 to 19 s each on 8 vCPUs (AMD EPYC).", "CCSD(T) of a molecule or a capped cluster in a triple-zeta basis, with MP2 in a quadruple-zeta one, in our DFT code, 4 runs (18 to 26 atoms): 57 to 159 s each on 16 vCPUs (AMD EPYC).", "CCSD(T) of a molecule or a capped cluster in a triple-zeta basis, with MP2 in a quadruple-zeta one, in our DFT code (8 atoms): 9 s on 8 vCPUs (AMD EPYC)."]}